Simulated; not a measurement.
{"formula": "NaNpF4", "space_group": "I4_1/amd", "property": "phonon spectrum", "method": {"name": "harmonic phonons by finite displacements in r²SCAN", "program": "The DFT code for the forces and phonopy 4.13 for the interpolation, with our own scripts for the force constants and sums", "known_error": "Our tests against measurement had no spectrum whose electrons changed their state."}, "notes": ["Wavevectors q are in the reciprocal axes of the conventional cell.", "The vibrations are calculated without spin–orbit coupling, which can shift them with such heavy atoms.", "We haven't tested the vibrations of any compound of Np, Pu, Am or Cm against measurement.", "The remaining notes are on the crystal's structure and ground state.", "A partly filled 5f shell has several states in r²SCAN, and a calculation can end in one that is up to 0.1 eV per atom above the lowest, with another gap and another ranking of the magnetic orders.", "The ground state's moments on neptunium are the spins alone, without the orbital moments that spin–orbit coupling brings. The real moments on neptunium, and their order, may be quite different, or they may vanish.", "r²SCAN puts the filled 5f levels of neptunium too high and the empty ones too low, so the real gap may be much wider than r²SCAN's, as it was by 1.5 to 2 eV in our tests of three dioxides.", "With spin–orbit coupling a gap in r²SCAN is usually too narrow, so it needn't be nearer the real one than the gap without.", "r²SCAN can choose the wrong magnetic order, or give one to a crystal that really has none."], "caution": "Some of these results are doubtful; see the notes after them.", "values": {"has_imaginary_modes": null, "highest_frequency_cm-1": null, "mean_frequency_cm-1": null, "zero_point_energy_meV_per_atom": null, "vibrational_entropy_J_per_K_mol_atoms": null, "isochoric_heat_capacity_J_per_K_mol_atoms": null}, "structure": {"origin_choice": 2, "cell": {"a": 5.572, "c": 11.323}, "sites": [["Na", "4a", 0, 0.75, 0.125], ["Np", "4b", 0, 0.25, 0.375], ["F", "16f", 0.2589, 0, 0]], "relaxed_in": "r²SCAN", "starting_structure": "a calculated one from the Alexandria database"}, "ground_state": {"method": "r²SCAN", "program": "dft", "energy_above_hull_meV_per_atom": 42, "magnetic_order": "antiferromagnetic"}, "notes_on_the_results": {"notes": ["The spectrum isn't settled, since shifts of the atoms by about 0.003 Å changed the energy or the moments by more than harmonic forces allow.", "So the following numbers, which the forces give all the same, don't count as values. They may be far off, and show neither that the crystal is stable nor that it would distort. They were found by frozen waves at 4 distinct wavevectors, interpolated by phonopy from a superlattice that is at least 11 Å across. The lowest mode is 796i cm⁻¹ at Γ.", "At Γ the optical modes are at 796i, 155i, 53i, 101 (×2), 103 (×2), 121, 136, 164 (×2), 166 (×2), 177 (×2), 180, 181, 182, 191, 220 (×2), 221, 242 (×2), 243 (×2), 284, 314, 314 (×2), 345, 365 and 447 cm⁻¹. That is without the field of a longitudinal wave, which raises no mode above the highest. No mode elsewhere is higher.", "On the zone's boundary, where a wave doubles the cell, the lowest mode at each point is 727i cm⁻¹ at q = (1/2, 0, 1/2), 688i cm⁻¹ at q = (0, 0, 1) and 596i cm⁻¹ at q = (1/2, 1/2, 0).", "With every imaginary mode, which is 14.7% of all, taken as a real one of the same size, the sums over the zone give a mean frequency of 230 cm⁻¹, a zero-point energy of 42.7 meV per atom, and at 298 K an entropy of 28.9 and a heat capacity of 22.1 J/(K·mol of atoms).", "The remaining notes are on the crystal's structure and ground state.", "Another structure of this formula, one built by analogy with a form of NaPuF₄, in space group P1, lies 37 meV per atom below the crystal."]}, "run_times": {"this_property": ["r²SCAN single point (12 atoms, 128 k-points, spin-polarised): 40 s on 4 vCPUs (AMD EPYC).", "r²SCAN single point, 26 runs (spin-polarised): from 2.8 min (12 atoms, 128 k-points) to 22 min (24 atoms, 64 k-points) on 16 vCPUs, summing to 4.4 h.", "PBEsol+U single point, 5 runs (12 atoms, spin-polarised): from 6 s (75 k-points) to 29 s (245 k-points) on 4 vCPUs, summing to 67 s.", "PBEsol+U search for the lowest filling of the orbitals, 2 runs (12 atoms, 16 k-points, spin-polarised, light settings): 6 to 23 s each on 4 vCPUs (Intel Xeon).", "PBEsol+U relaxation (12 atoms, 75 k-points, spin-polarised, 5 steps): 54 s on 4 vCPUs (Intel Xeon).", "PBEsol+U single point with band energies, 2 runs (12 atoms, 245 k-points, spin-polarised): 29 s (bands at 13 k-points) and 42 s (bands at 39 k-points) on 4 vCPUs (Intel Xeon).", "PBEsol+U DFPT permittivity and Born charges with their ground state (12 atoms, 75 k-points, spin-polarised): 55 s on 16 vCPUs (AMD EPYC).", "phonopy, phonon spectrum and thermal properties from given force constants (12 atoms): 4 s on 4 vCPUs (AMD EPYC).", "Together these used 71 vCPU-hours."]}}